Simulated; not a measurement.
{"formula": "RbCd2F6", "space_group": "P-31m", "property": "optical response and colour of a metal", "method": {"name": "r²SCAN", "program": "dft", "known_error": "In our tests on 21 metals, its reflectance near 633 nm missed the measured one by 4 percentage points in the median, but by 19 to 28 in copper, TiN and AuAl₂, and in an earlier test by 38 in VN."}, "notes": ["The spectrum is that of independent particles, without local fields or spin–orbit coupling. The free electrons' damping isn't calculated, but taken as 0.1 eV. The transitions between bands are smeared by 0.1 eV, and their lifetimes, which would smooth peaks and dips, are left out.", "A reflectance is a flat surface's at normal incidence, and the colour is that of its mirror reflection in daylight. They and ε are means over polarisations. The film is free-standing and has that mean ε, and the sunlight is AM1.5G. The sphere is far smaller than the wavelength, and a value for a range is a mean over photon energy. The dip is the lowest clear local minimum from 390 to 750 nm, and its place is only rough.", "These are the figures of the magnetic order that is given, and can change much with that order. The plasma energy and colour can be far off if the moments are false.", "The lowest plasmon is taken as the first energy at which ε₁ rises through zero with an ε₂ under 2, or under 5 if that zero is sharp. The strongest peak of energy loss can lie far higher.", "The remaining notes are on the crystal's structure and ground state.", "r²SCAN can give a metal moments that are too large, or that the real one lacks, and can choose the wrong order."], "caution": "The crystal's structure or ground state is in some doubt; see the notes after the results.", "structure": {"cell": {"a": 5.887, "c": 5.829}, "sites": [["Rb", "1a", 0, 0, 0], ["Cd", "2d", "1/3", "2/3", 0.5], ["F", "6k", 0.381, 0, 0.2996]], "relaxed_in": "r²SCAN", "starting_structure": "a calculated one from the Alexandria database"}, "values": {"unscreened_plasma_energy_of_free_electrons_eV": 0.32, "least_unscreened_plasma_energy_over_polarisations_eV": 0.09, "polarisation_of_plasmon_and_onset": "across c", "lowest_plasmon_eV": 0.75, "interband_onset_eV": null, "width_of_clear_window_above_plasmon_eV": 0.3, "reflectance_percent": {"450 nm": 0, "550 nm": 45, "633 nm": 40, "650 nm": 41}, "permittivity_at_633_nm": {"ε1": 0.15, "ε2": 2.4}, "dip_in_reflectance": {"wavelength_nm": 600, "reflectance_percent": 29}, "interband_ε2": {"0.5 eV": 3.8, "0.75 eV": 0.05, "1 eV": 0.34, "1.25 eV": 3.9, "1.5 eV": 4.0, "2 eV": 2.4, "3 eV": 0.01, "5 eV": 0.04}, "colour_CIELAB": {"L*": 62, "a*": -5, "b*": 93, "C*": 93}, "sunlight_absorbed_by_an_opaque_piece_percent": 77, "daylight_through_a_10_nm_film_percent": 90, "width_of_hyperbolic_range_eV": 0.35, "absorption_of_a_small_sphere_in_water_um2_per_um3": {"400 to 700 nm": 12, "700 to 1350 nm": 11}, "mean_interband_ε2_from_800_to_2500_nm": 2.2}, "ground_state": {"method": "r²SCAN", "program": "dft", "energy_above_hull_meV_per_atom": 92, "magnetic_order": "ferromagnetic", "kind_of_order_is_decided_in_this_method": false}, "notes_on_the_results": {"notes": ["The free electrons' plasma energy is 0.32 eV (0.4 across c and 0.1 along c). The plasmon is given for light polarised across c, where the crystal conducts best. With the transitions between bands, the lowest plasmon lies at 0.75 eV, where that polarisation's ε₁ rises through zero and ε₂, with the free electrons' part, is 0.10. By axis, the lowest plasmons are: 0.75 eV across c and 2.37 eV along c.", "Up to 8 eV, the mean ε₂ of the transitions between bands has a local peak of 5.8 at 1.4 eV. For light polarised across c, the ε₂ of the transitions between bands is already over 1 at 0.3 eV, the lowest energy that is looked at, so no onset is given. But it falls under 1 higher up. Counting only energies below 5 eV, it stays there longest from 1.94 eV, and that stretch ends at 13.62 eV. It stays under 1 from the plasmon up to 1.06 eV, which is a clear window of 0.30 eV.", "At 633 nm, by axis, ε is −1.0 + 0.91i across c and 2.5 + 5.5i along c. Depending on the polarisation, it reflects 48% across c and 26% along c, a contrast of 22 points.", "Between 0.5 and 5 eV, a small sphere of it in water absorbs with its most prominent peak at 1.83 eV, where its cross-section for each volume is 49 μm² per μm³ and ε is −2.2 + 2.0i for the polarisation that absorbs most. The sphere's plasmon needs ε₁ near −3.5 and a small ε₂.", "From 0.39 eV to 0.74 eV the crystal is hyperbolic: ε₁ is negative for one polarisation and positive for another, and in both larger in size than ε₂. The loss matters least at 0.72 eV, where ε is −0.77 + 0.20i across c and 3.4 + 0.02i along c. Its lower end is set by the negative ε₁, and just beyond it ε is −11 + 11i across c. Its upper end is set by the negative ε₁, and just beyond it ε is −0.10 + 0.11i across c.", "The remaining notes are on the crystal's structure and ground state.", "The magnetic order is undecided, since a rougher run with opposed spins, which are slight within the atomic spheres, ended near or below parallel spins and wasn't followed up.", "The crystal's carriers and moments are those of holes in its anions' p bands. A functional without exact exchange spreads such holes too far, and so can a hybrid on the same symmetric structure. A real crystal would probably trap them, on single anions or in bonds between two, and not be a magnetic metal."]}, "run_times": {"this_property": ["r²SCAN single point with independent-particle optics (9 atoms, 9×9×9 k-mesh, 97 bands, k·p interpolation between the k-points, spin-polarised): 23 s on 16 vCPUs (AMD EPYC)."]}}